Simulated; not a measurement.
{"formula": "CaTe", "space_group": "Fm-3m", "property": "relaxed structure and ground state", "method": {"name": "r²SCAN-L", "program": "VASP 6.6.1", "in_general": "The crystal is relaxed with density functional theory in VASP, a plane-wave PAW code, using r²SCAN-L, a meta-GGA functional that takes the density's Laplacian in place of the orbitals' kinetic energy, with spin. DFT starts from a learned potential's guess (PET-MAD or PET-OMat) where that lies near the starting structure, and from the starting structure too where the guess goes far. A few collinear magnetic orders are tried wherever a moment survives, and the relaxation keeps the starting symmetry unless such an order lowers it. All this is at 0 K, for perfectly ordered crystals, without zero-point energy, spin–orbit coupling, a Hubbard U or long-range dispersion forces. VASP gives the energies, forces and stresses, and our own optimiser moves the atoms and the cell, with the stress corrected for the finite cutoff. With moments it converges badly in VASP at these settings. In our tests on 16 small magnets a tenth of its runs failed, and only four crystals had a result after four or more hours on 16 CPUs. Four elements that it doesn't take here converged in it to energies that seem too low by over 0.1 eV per atom, and a compound could do the same.", "caveats": ["Spin–orbit coupling, which is left out, may narrow this gap. In our tests on 257 tellurides, pooled over methods from PBE and r²SCAN to hybrids and G₀W₀, it took 0.2 eV off the gap in the median, and up to 0.6.", "In our tests this functional took one or more elements, which it isn't run on, to energies that seem too low by over 0.1 eV per atom. A compound could do the same."]}, "values": {"volume_Å3_per_atom": 32.12, "density_g_per_cm3": 4.33, "formation_energy_eV_per_atom": -1.847, "band_gap_eV": 1.88, "least_direct_gap_eV": 2.92, "magnetic_order": "none"}, "structure": {"cell": {"a": 6.357}, "sites": [["Ca", "4a", 0, 0, 0], ["Te", "4b", 0.5, 0.5, 0.5]], "relaxed_in": "r²SCAN-L", "starting_structure": "a measured one from the Crystallography Open Database", "before_relaxation": {"space_group": "Fm-3m", "cell": {"a": 6.345}, "sites": [["Ca", "4a", 0, 0, 0], ["Te", "4b", 0.5, 0.5, 0.5]]}}, "measured": ["Measured at an unlisted temperature: a = 6.345 Å (Wyckoff, Crystal Structures, volume 1, 1963; COD 9008608). The relaxed volume is 0.6% larger."], "notes_on_the_results": {"notes": ["Relaxed CaTe: space group Fm-3m, 2 atoms in the primitive cell, 32.12 Å³ per atom, 4.33 g/cm³", "Neighbours: Ca has 6 Te at 3.18 Å [CaTe₆ octahedron]. Te has 6 Ca at 3.18 Å.", "Formation energy: −1.847 eV per atom, from fcc Ca (space group Fm-3m) and trigonal Te (space group P3_121).", "Magnetism: no moments survive from a start with parallel spins.", "Band gap (r²SCAN-L): 1.88 eV, indirect, from Γ to X. The least direct gap is 2.92 eV, at X. Spin–orbit coupling, which is left out, may narrow this gap. In our tests on 257 tellurides, pooled over methods from PBE and r²SCAN to hybrids and G₀W₀, it took 0.2 eV off the gap in the median, and up to 0.6."]}, "run_times": {"this_calculation": ["VASP, r²SCAN-L single point, 2 runs (2 atoms): 22 s (7×7×7 k-mesh) and 38 s (4×4×4 k-mesh, spin-polarised, light settings) on 4 vCPUs.", "The learned potential PET-OMat, finite-difference Hessian to precondition DFT's relaxation (2 atoms): 10 s on 4 vCPUs (Intel Xeon).", "VASP, r²SCAN-L relaxation (2 atoms, 4×4×4 k-mesh, 3 steps): 33 s on 4 vCPUs (Intel Xeon).", "VASP, r²SCAN-L single point with band energies (2 atoms, 5×5×5 k-mesh, bands at 91 k-points): 70 s on 4 vCPUs (Intel Xeon).", "Together these used 12 vCPU-minutes."]}}